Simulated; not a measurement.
{"formula": "CsBr", "space_group": "Pm-3m", "property": "the optical frequencies, with the atoms that move in each", "method": {"name": "lattice dynamics at Γ, starting from the crystal as relaxed in MS2", "program": "VASP 6.6.1", "run_in": "MS2", "as_run": ["VASP calculated the vibrations at Γ from displacements in MS2, for the relaxed crystal."], "in_general": "The harmonic frequencies at the zone centre of the primitive cell are calculated in the ground state's own method and magnetic order, for a metal or an insulator. They leave out the longitudinal shift, anharmonicity and the rest of the zone, so they can't show that a crystal is stable. Against 15 or more crystals' measurements, r²SCAN's and HSE06's highest frequency was typically 2 or 3% off, more if soft. Our DFT code gives the force constants, or VASP the forces on displaced atoms, from which our own scripts take them. The scripts impose the crystal's symmetry and the acoustic sum rule, and find the modes."}, "notes": ["VASP calculated the vibrations at Γ from displacements in MS2, for the relaxed crystal."], "structure": {"cell": {"a": 4.321}, "sites": [["Cs", "1a", 0, 0, 0], ["Br", "1b", 0.5, 0.5, 0.5]], "relaxed_in": "MS2", "starting_structure": "a measured one from the Crystallography Open Database"}, "values": {"lowest_optical_vibration_at_Γ_in_cm⁻¹": 66, "highest_vibration_at_Γ_without_the_longitudinal_shift_in_cm⁻¹": 66}, "notes_on_the_results": {"notes": ["Optical vibrations at Γ in cm⁻¹: 66 (×3). Its kinetic energy is 62% Br and 38% Cs. In a polar crystal these are the transverse frequencies.", "Each element's frequency in cm⁻¹, if one of its atoms moved in every primitive cell, all in step, with the other atoms held, as a root mean square over sites and directions: Cs 40 and Br 52. The root mean square of all the frequencies at Γ, with the three acoustic ones as zero, is 46 cm⁻¹."]}, "run_times": {"this_calculation": ["VASP, MS2 forces in one displaced cell for Γ phonons, 2 runs (2 atoms, 108 k-points): 17 to 21 s each on 16 vCPUs."]}}